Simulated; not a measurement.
{"formula": "CaCuO2", "space_group": "Cmmm", "property": "barrier to an atom's migration", "of": {"atom": "Ca", "mechanism": "vacancy", "path": "the easiest"}, "method": {"name": "a search for hops in the learned potential PET-OMat, which gave no path to be calculated in r²SCAN", "program": "UPET 0.3.1 and ASE 3.30", "known_error": "For vacancies in eight pure metals in our tests, plain r²SCAN missed measured barriers by 0.12 eV on average."}, "notes": ["Within one search, any second potential only recalculates the energies, with no atom moved, and its figures aren't given here.", "The remaining notes are on the crystal's structure and ground state.", "Without a U, r²SCAN can turn an insulating oxide or halide with moments into a metal.", "r²SCAN can give a metal moments that are too large, or that the real one lacks, and can choose the wrong order."], "caution": "The crystal's structure or ground state is in some doubt; see the notes after the results.", "structure": {"cell": {"a": 6.677, "b": 9.257, "c": 3.106}, "sites": [["Ca", "4e", 0.25, 0.25, 0], ["Cu", "2c", 0.5, 0, 0.5], ["Cu", "2d", 0, 0, 0.5], ["O", "4g", 0.1856, 0, 0], ["O", "4j", 0, 0.2992, 0.5]], "relaxed_in": "r²SCAN", "starting_structure": "a calculated one from the Materials Project"}, "values": {"barrier_eV": null}, "ground_state": {"method": "r²SCAN", "program": "dft", "energy_above_hull_meV_per_atom": 102, "magnetic_order": "antiferromagnetic"}, "notes_on_the_results": {"notes": ["No barrier is given, since in the learned potential PET-OMat an atom of Cu leaves its own site and fills the vacancy, which is then no longer one of Ca.", "The search ran in the learned potential PET-OMat, in a supercell of 64 atoms that repeats every 9.1 Å, with the crystal's lattice held. The vacancy and its saddles were then relaxed again in a cell of 256 atoms (15.5 Å), whose energies are given.", "The vacancy can rest in several forms. The lowest turned up only along one of the paths, and is on a single site (1 atom of Cu has moved 3.2 Å). Another, which is 2.50 eV higher, is on a single site.", "Energies are counted from the vacancy's lowest form. The lowest hops are one of 3.11 Å along c, with its saddle at 3.45 eV (2.23 in the smaller cell); one of 5.71 Å along ⟨110⟩, at 3.73 eV in the smaller cell; one of 4.56 Å along ⟨102⟩, at 3.76 eV (5.05 in the smaller cell); one of 3.34 Å along a, at 4.25 eV (3.00 in the smaller cell); one of 5.57 Å along ⟨012⟩, at 4.39 eV in the smaller cell. A saddle that is given only for the smaller cell couldn't be followed into the larger. Of 7 candidate hops, 5 were followed to a saddle.", "As the potential relaxes them, without DFT, the hops that it followed to a saddle cross the crystal along c at 3.45 eV, which fails a check and may be far off. That figure doesn't count as a value. Every barrier, place, length and energy here, but the perfect crystal's, comes from structures that the learned potential relaxed and DFT didn't.", "The remaining notes are on the crystal's structure and ground state.", "Another structure of this formula, one from the Materials Project in space group P4/mmm, lies 94 meV per atom below the crystal."]}, "run_times": {"this_property": ["The learned potential PET-OMat, relaxations and nudged elastic bands for a vacancy's hops, then single points of the smaller cell in MACE-MPA-0 (63 atoms, at least 5 paths, minima and saddles relaxed again with 255 atoms): 52 min on 16 vCPUs (Intel Xeon)."]}}